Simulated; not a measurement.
{"formula": "ScCo3C", "space_group": "Pm-3m", "property": "surface energy and work function", "of": {"face": "(1 1 1)", "termination": "half a plane of C, with ScCo3 at 1.11 Å beneath it as cut"}, "method": {"name": "r²SCAN on a slab", "program": "dft", "known_error": "In our r²SCAN tests on four faces of Fe and Ni, work functions were 0.25 to 1.0 eV too low, and Fe's mean surface energy matched measurement; other magnets' are untested."}, "notes": ["The surface stress is rough: in our test on one face of a metal, it went from 0.8 to 1.9 N/m with the mesh and the thickness.", "The moments are sizes, for each element's outermost atoms, however deep those lie. Each is within a sphere whose radius is about 0.4 of its atom's shortest bond, so a change in that bond at the face changes the value by that alone.", "The cut leaves half of one plane on each side, and a face that ends in a whole plane can have very different values.", "The cut breaks 23.6 Co–Co (2.71 Å), 23.6 Sc–Co (2.71 Å) and 11.8 Co–C (1.92 Å) bonds per nm², for the two new faces together.", "The slab is bare and stoichiometric. A learned potential (PET-OMat) chose its cut and starting positions, from which r²SCAN relaxed it. A reconstruction may have been missed, and no other thickness was tried.", "The remaining notes are on the crystal's structure and ground state.", "r²SCAN puts the magnetic metals Cr, Fe and Co too low in energy beside many of their compounds, so one that has been made can seem unstable, most of all where that element is among its competing phases.", "r²SCAN can give a metal moments that are too large, or that the real one lacks, and can choose the wrong order."], "caution": "Some of these results are doubtful; see the notes after them.", "values": {"surface_energy_J_per_m2": 2.31, "work_function_eV": 4.24, "tensile_surface_stress_averaged_over_directions_N_per_m": 1.6, "outer_atoms_move_out_from_slab_middle_A": {"C": -0.31}, "moment_within_spheres_of_topmost_atoms_μB": {"Co": {"least": 0.62, "greatest": 1.41}}, "their_moment_within_spheres_in_the_crystal_μB": {"Co": 1.24}}, "structure": {"cell": {"a": 3.833}, "sites": [["Sc", "1a", 0, 0, 0], ["Co", "3c", 0, 0.5, 0.5], ["C", "1b", 0.5, 0.5, 0.5]], "relaxed_in": "r²SCAN", "starting_structure": "a calculated one from the Materials Project", "slab": {"atoms": 50, "thickness_A": 11.1, "surface_cell": {"a": 5.42, "b": 9.39, "gamma": 90.0}}}, "ground_state": {"method": "r²SCAN", "program": "dft", "energy_above_hull_meV_per_atom": 84, "magnetic_order": "ferromagnetic"}, "notes_on_the_results": {"notes": ["Those differ slightly, which adds to the error of any difference between the runs, and can by itself fail a check.", "The slab was started in the crystal's magnetic order, and no other was tried, but the spins of some Co atoms near a face turned over.", "Another cut of this face gives 2.41 J/m², as the mean of its two sides."]}, "run_times": {"this_property": ["The learned potential PET-OMat, first guess at the structure, which DFT may not use (5 atoms): 9 s on 4 vCPUs (AMD EPYC).", "The learned potential PET-OMat, screening and relaxations of candidate slabs, 3 runs (at most 96 atoms): from 26 s (1 face) to 1.9 min (7 faces) on 16 vCPUs (AMD EPYC), summing to 3.0 min.", "r²SCAN relaxation in a fixed cell, 4 runs (spin-polarised, cell with vacuum): from 35 s (15 atoms, 100 k-points, 6 steps) to 4.0 min (50 atoms, 28 k-points, 6 steps) on 16 vCPUs (AMD EPYC), summing to 6.9 min.", "r²SCAN single point, 7 runs (spin-polarised): from 27 s (15 atoms, 225 k-points, cell with vacuum) to 3.0 min (50 atoms, 60 k-points, cell with vacuum) on 16 vCPUs (AMD EPYC), summing to 9.2 min.", "r²SCAN single point, 3 runs (5 atoms, spin-polarised): from 22 s (3,825 k-points) to 49 s (3,600 k-points) on 4 vCPUs (AMD EPYC), summing to 94 s.", "r²SCAN relaxation in a fixed cell, with its SCF unconverged (20 atoms, 70 k-points, spin-polarised, cell with vacuum): 7.8 min on 16 vCPUs (AMD EPYC).", "r²SCAN relaxation in a fixed cell (20 atoms, 70 k-points, spin-polarised, cell with vacuum, 6 steps): 26 min on 16 vCPUs (AMD EPYC).", "Together these used 14 vCPU-hours.", "These runs were for 5 cuts of its faces together."]}}